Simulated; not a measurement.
{"formula": "CdAl2Cl8", "space_group": "Pc", "property": "Bader charges", "method": {"name": "r²SCAN+rVV10, with Bader's analysis of the density", "program": "our DFT code", "known_error": "In our tests on over 100 crystals, our DFT code's and VASP's mean charges of an element differed by 0.01 e in the median, and by about 0.3 e at most, in perchlorates, where our DFT code's match a calculation with all the electrons."}, "notes": ["Sites are numbered by element in the order of the structure's list, and are given only where an element's atoms differ by 0.05 e or more.", "A Bader charge is not an oxidation state: in a salt it's usually smaller, and in an alloy it also counts how the atoms share the space.", "Our own script averages the atoms' charges, and gives any maximum of the density on a bond between two like atoms of a non-metal or metalloid to those atoms.", "The remaining notes are on the crystal's structure and ground state.", "The gap of a halide in r²SCAN+rVV10 is typically 25 to 35% too narrow, by our tests."], "values": {"mean_charges_e": {"Cd": 1.24, "Al": 2.46, "Cl": -0.77}, "charges_of_unlike_sites_e": {"Cl1": -0.77, "Cl2": -0.75, "Cl3": -0.75, "Cl4": -0.81, "Cl5": -0.81, "Cl6": -0.76, "Cl7": -0.75, "Cl8": -0.75}, "mean_basin_volumes_Å3": {"Cd": 16.0, "Al": 4.6, "Cl": 32.8}}, "structure": {"cell": {"a": 7.032, "b": 6.434, "c": 12.78, "beta": 92.75}, "sites": [["Cd", "2a", 0, 0.2508, 0], ["Al", "2a", 0.1494, 0.0667, 0.2403], ["Al", "2a", 0.5613, 0.4372, 0.0439], ["Cl", "2a", 0.0518, 0.3788, 0.2009], ["Cl", "2a", 0.1627, 0.0757, 0.5854], ["Cl", "2a", 0.302, 0.4468, 0.9431], ["Cl", "2a", 0.4072, 0.0594, 0.3279], ["Cl", "2a", 0.535, 0.4148, 0.6877], ["Cl", "2a", 0.6577, 0.1177, 0.0602], ["Cl", "2a", 0.7841, 0.4231, 0.4533], ["Cl", "2a", 0.9182, 0.0881, 0.8164]], "relaxed_in": "r²SCAN+rVV10", "starting_structure": "a calculated one from the Materials Project"}, "ground_state": {"method": "r²SCAN+rVV10", "program": "our DFT code", "energy_above_hull_meV_per_atom": 20, "magnetic_order": "none"}, "run_times": {"this_property": ["Our DFT code, r²SCAN+rVV10 single point with Bader charges (22 atoms, 64 k-points): 26 s on 16 vCPUs (AMD EPYC)."]}}